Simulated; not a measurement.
{"property": "XPS core-level shifts at a defect", "host": "crystalline InGaZnO₄, with Ga and Zn ordered in rows", "formula": "InGaZnO4", "space_group": "P2/m", "defect": "Ga on a site of Zn next to N on a site of O", "symbol": "Ga_Zn–N_O(0)", "charge": 0, "series": ["Core-level shifts of N in crystalline InGaZnO₄, with Ga and Zn ordered in rows", "Core-level shifts of the host's atoms around a guest on a site of O next to Ga on a site of Zn in crystalline InGaZnO₄, with Ga and Zn ordered in rows"], "method": "Every value is calculated by DFT, and not measured, in the plane-wave PAW program VASP 6.6.1. The cell has 168 sites, on a lattice from r²SCAN in our DFT code, with one mean-value k-point, a cutoff of 410 eV, a finer grid for the density than usual and the PAW files Ga_d_GW, In_d, N, O and Zn. The start is the lowest state of this charge in an earlier search of many sites, shapes and spins, in r²SCAN and HSE06. Its relaxation is in the meta-GGA r²SCAN, as a closed shell. That state's bonds, charges and core levels are used to choose at most three atoms, within 5.5 Å of the defect. On that structure, r²SCAN, the screened hybrid HSE06 and the GGA PBEsol give each one's binding energy as the difference of two total energies (ΔSCF), without and with a whole core hole. Its electron leaves the cell, the valence electrons relax, and the atoms and the other core electrons are held. The hole has no spin, and there is no spin–orbit coupling. Such an energy holds a constant of the PAW file, so only its shift is given, from a reference in the same supercell. Our own code aligns each cell with the perfect one by its far atoms' core levels, and takes out the potential of a charged defect's images, as Kumagai and Oba's point charges (Phys. Rev. B 89, 195205) in the crystal's calculated static permittivity. Bader charges are from critic2, with the smooth valence density summed in the whole density's basins, so they can differ from all-electron ones. The warm-ups start from neutral atoms' density, which in a charged cell draws a harmless warning from VASP's mixer (BRMIX).", "definitions": "A positive shift is to a higher binding energy. It's that between two peaks of one sample, with one Fermi level, in the limit of few defects. A defect that moves the Fermi level also moves all the peaks together, which isn't counted. A charged defect's own potential is counted, with no screening by free carriers or by a nearby defect of the other sign. The initial-state part is from the Kohn–Sham core level in the ground state, and the screening part is the rest, which is negative where the electrons screen the hole better than at the reference. The final state is the one that an SCF with a closed shell reached, and there are no satellites, widths or intensities. Few atoms lie beside a dilute defect, so a shift doesn't show that its peak could be seen. A small v is a vacancy.", "lab_check": "This method missed its lab check, whose mark was a mean miss of 25%. On 36 shifts of a host's atom with one or two known bonds changed, r²SCAN's mean miss was 0.63 eV, or 56% of the measured shifts' mean size (59% in HSE06 and 52% in PBEsol). Of the 34 that were measured at 0.3 eV or more, it gave 33 the right sign and 1 almost no shift, but it gave the smaller shift of Si–H in silicon the wrong sign. All are lines of O, C, Si, Ge or As, so no metal's line was checked, and none was measured at a lone defect in a bulk crystal. They are of the same bond at a surface, at an interface or in a film, where its strain, screening and charge differ. Our shift was too large in 13 of the 14 where our defect was charged (mostly O–H), and too small in 15 of the 22 where it was neutral. On 6 shifts between two forms of a guest, mostly in heavily doped or implanted samples, r²SCAN's mean miss was 2.55 eV (89%), with every sign right. Most of that miss is from two shifts in SiO₂ between forms of opposite charge, which it made about 2.5 times too large.", "known_error": "In our tests in r²SCAN, a cell about twice as large moved 35 shifts at 16 charged defects by a mean 0.02 eV (1.5% of their mean size) and at most 0.08, and 12 shifts at 6 neutral ones by a mean 0.04 eV (6%) and at most 0.15, at a deep defect in silicon. A cutoff of 600 eV with harder PAW files for the light elements moved 20 shifts by a mean 0.01 eV (0.7%). Like atoms' core levels in the perfect cells differ by up to 0.04 eV, and mostly by under 0.01, so a shift of under 0.1 eV means little. Searching 61 defects again, with three times the random moves, found a lower state at 7 of their 183 stable charges (4%).", "lines": [{"line": "N 1s", "atom": "N2", "which": "the defect's own N", "neighbours_in_r²SCAN": "3 Ga at 1.89 to 2.00 Å and 1 Zn at 1.96 Å", "Bader_charge_in_r²SCAN_e": -1.57, "against": "the line of N_O(-1) in the same crystal", "shift_eV": {"r²SCAN": 0.92, "HSE06": 0.97, "PBEsol": 0.87}, "agreement_between_methods": "The three methods agree on the sign. They span 0.10 eV, or 11% of their mean size.", "parts_in_r²SCAN_eV": {"initial_state": 0.88, "screening": 0.04}, "alignment_and_images_included_in_r²SCAN_eV": 0.32, "reference_sites_in_r²SCAN": [{"neighbours": "2 Ga at 1.87 Å and 2 Zn at 1.93 to 2.07 Å", "Bader_charge_e": -1.57}]}, {"line": "Ga 2p", "atom": "Ga1", "which": "part of the defect itself, on no site of Ga's own or sharing one", "neighbours_in_r²SCAN": "4 O at 1.90 to 2.00 Å and 1 N at 2.00 Å", "Bader_charge_in_r²SCAN_e": 1.9, "against": "the line of Ga in the perfect crystal", "shift_eV": {"r²SCAN": -0.28, "HSE06": -0.3, "PBEsol": -0.25}, "agreement_between_methods": "The three methods agree on the sign. They span 0.05 eV, or 18% of their mean size.", "parts_in_r²SCAN_eV": {"initial_state": -0.19, "screening": -0.09}, "alignment_and_images_included_in_r²SCAN_eV": 0.03, "reference_sites_in_r²SCAN": [{"neighbours": "5 O at 1.88 to 2.15 Å", "Bader_charge_e": 1.93}]}, {"line": "O 1s", "atom": "O9", "which": "the O whose bonds the defect changes most, or one of several such, which is on or near a site of its own, 2.0 Å from the nearest part of the defect", "neighbours_in_r²SCAN": "1 Ga at 2.00 Å and 3 In at 2.17 to 2.19 Å", "Bader_charge_in_r²SCAN_e": -1.29, "against": "the line of O on the same kind of site in the perfect crystal", "shift_eV": {"r²SCAN": 0.06, "HSE06": 0.07, "PBEsol": 0.05}, "shift_from_the_mean_line_of_all_its_sites_eV": {"r²SCAN": -0.18, "HSE06": -0.17, "PBEsol": -0.18}, "agreement_between_methods": "The three methods agree that it's within 0.1 eV of zero. They span 0.02 eV.", "parts_in_r²SCAN_eV": {"initial_state": 0.06, "screening": 0.0}, "alignment_and_images_included_in_r²SCAN_eV": 0.03, "reference_sites_in_r²SCAN": [{"share": 0.25, "neighbours": "2 Ga at 1.88 to 2.15 Å and 2 Zn at 1.97 to 1.98 Å", "Bader_charge_e": -1.3, "shift_from_the_mean_eV": 0.07}, {"share": 0.25, "neighbours": "2 Ga at 1.89 to 1.90 Å and 2 Zn at 1.99 to 2.34 Å", "Bader_charge_e": -1.3, "shift_from_the_mean_eV": 0.27}, {"is_this_atom's": true, "share": 0.25, "neighbours": "1 Zn at 1.98 Å and 3 In at 2.15 to 2.17 Å", "Bader_charge_e": -1.28, "shift_from_the_mean_eV": -0.24}, {"share": 0.25, "neighbours": "1 Ga at 1.94 Å and 3 In at 2.21 to 2.23 Å", "Bader_charge_e": -1.3, "shift_from_the_mean_eV": -0.1}]}], "structure_in_r²SCAN": {"shape": "One Ga lies on a 5-fold site of Zn, with 4 O at 1.90 to 2.00 Å and 1 N at 2.00 Å. One N lies on a 4-fold site of O, with 3 Ga at 1.89 to 2.00 Å and 1 Zn at 1.96 Å. Those two atoms are 2.00 Å apart. The site of O that holds N is of kind 2 of 4, which has 2 Ga at 1.89 to 1.90 Å and 2 Zn at 1.99 to 2.34 Å in the perfect crystal.", "largest_force_eV_per_Å": 0.03, "triplet_above_the_closed_shell_at_this_structure_and_k_point_eV": 2.55, "nearest_and_most_shifted_atoms": {"columns": "atom, x, y and z (Å from the defect's middle), Bader charge (e), and initial-state shift (eV; Ga 2p, N 1s, O 1s and Zn 2p) from its own site in the perfect crystal, or for one of the defect's own atoms from its reference", "rows": ["Ga1 -0.018 -0.011 -1.000 +1.90 -0.19", "N2 0.019 0.011 1.001 -1.57 +0.88", "Ga3 1.580 -0.925 1.525 +1.82 -0.12", "Ga4 -0.012 1.831 1.526 +1.82 -0.12", "O5 0.017 1.888 -1.037 -1.32 -0.17", "O6 1.645 -0.927 -1.033 -1.32 -0.17", "O7 -1.711 -0.988 -0.995 -1.32 +0.06", "Zn8 -1.612 -0.935 1.538 +1.26 -0.03", "O9 -0.080 -0.047 -2.995 -1.29 +0.06", "O10 1.625 -0.943 3.429 -1.31 +0.09", "O11 -0.007 1.881 3.430 -1.31 +0.09", "O12 -1.639 -0.944 3.510 -1.28 -0.01", "O13 1.537 2.801 1.068 -1.30 +0.08", "O14 3.198 -0.072 1.067 -1.30 +0.08", "O15 -1.576 2.851 1.181 -1.30 +0.06", "O16 1.687 -2.788 1.173 -1.30 +0.07", "Zn17 3.268 1.884 1.482 +1.33 +0.11", "O18 3.332 0.022 -2.999 -1.30 -0.10", "O19 1.686 2.877 -2.999 -1.30 -0.09"]}, "references": {"N_O(-1)": "One N lies on a 4-fold site of O, with 2 Ga at 1.87 Å and 2 Zn at 1.93 to 2.07 Å. The site of O that holds N is of kind 2 of 4, which has 2 Ga at 1.90 Å and 2 Zn at 1.99 to 2.34 Å in the perfect crystal."}, "primitive_cell_Å": ["6.6346 0.0248 0.0275", "-1.6479 2.8543 0.0000", "1.6985 0.9806 8.6074"], "supercell_matrix": [[-2, -3, 1], [0, 3, -1], [-1, -3, -1]], "nearest_image_Å": 13.2}, "run_times": ["r²SCAN relaxation in VASP, with core levels and a triplet's single point, 2 runs (168 atoms): 1,538 to 3,899 s each on 16 vCPUs (AMD EPYC, Intel Xeon).", "r²SCAN relaxation of the perfect cell in VASP, with core levels (168 atoms): 1,183 s on 16 vCPUs (AMD EPYC).", "r²SCAN single point in VASP, and its Bader charges in critic2, 3 runs (168 atoms): 722 to 1,279 s each on 16 vCPUs (AMD EPYC).", "r²SCAN single points without a core hole and with each, in VASP, from a semilocal warm-up, 4 runs (168 atoms): 829 to 3,381 s each on 16 vCPUs (AMD EPYC, Intel Xeon).", "HSE06 single point without a core hole, in VASP, from a semilocal warm-up, 3 runs (168 atoms): 3,777 to 4,544 s each on 16 vCPUs (AMD EPYC).", "HSE06 single point with a core hole, in VASP, from a semilocal warm-up, 9 runs (168 atoms): 2,474 to 4,472 s each on 16 vCPUs (AMD EPYC, Intel Xeon).", "PBEsol single points without a core hole and with each, in VASP, from a semilocal warm-up, 4 runs (168 atoms): 487 to 3,202 s each on 16 vCPUs (AMD EPYC).", "PBEsol single point without a core hole, in VASP, from a semilocal warm-up (168 atoms): 293 s on 16 vCPUs (AMD EPYC)."]}